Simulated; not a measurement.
{"formula": "TiB", "space_group": "Pnma", "property": "relaxed structure and ground state", "method": {"name": "LDA", "program": "dft", "in_general": "The crystal is relaxed with density functional theory in a plane-wave PAW code, using LDA, the local density approximation, with spin. DFT starts from a learned potential's guess (PET-MAD or PET-OMat) where that lies near the starting structure, and from the starting structure too where the guess goes far. A few collinear magnetic orders are tried wherever a moment survives, and the relaxation keeps the starting symmetry unless such an order lowers it. All this is at 0 K, for perfectly ordered crystals, without zero-point energy, spin–orbit coupling, a Hubbard U or long-range dispersion forces.", "caveats": ["Its PAW files were made for PBE, and in tests two programs' LDA formation energies typically differed by 0.01 eV per atom, and by 0.02 in oxides."]}, "structure": {"cell": {"a": 6.007, "b": 3.008, "c": 4.492}, "sites": [["Ti", "4c", 0.1771, 0.25, 0.1218], ["B", "4c", 0.0301, 0.25, 0.5994]], "relaxed_in": "LDA", "starting_structure": "a measured one from the Crystallography Open Database", "before_relaxation": {"space_group": "Pnma", "cell": {"a": 6.12, "b": 3.06, "c": 4.56}, "sites": [["Ti", "4c", 0.177, 0.25, 0.123], ["B", "4c", 0.029, 0.25, 0.603]]}}, "values": {"volume_Å3_per_atom": 10.15, "density_g_per_cm3": 4.8, "formation_energy_eV_per_atom": -0.883, "band_gap_eV": 0.0, "magnetic_order": "none"}, "measured": ["Measured at an unlisted temperature: a = 6.120 Å, b = 3.060 Å and c = 4.560 Å (Wyckoff, Crystal Structures, volume 1, 1963; COD 9008946). The relaxed volume is 5.0% smaller. In the measured cell, the relaxed fractional coordinates put every atom within 0.02 Å of its measured place."], "notes_on_the_results": {"notes": ["Relaxed TiB: space group Pnma, 8 atoms in the primitive cell, 10.15 Å³ per atom, 4.80 g/cm³", "Neighbours: Ti has 7 B (5 at 2.32, 1 at 2.34 and 1 at 2.51 Å) and 10 Ti at 2.83 to 3.22 Å. B has 2 B at 1.79 Å (115° apart) and 7 Ti (5 at 2.32, 1 at 2.34 and 1 at 2.51 Å).", "Formation energy: −0.883 eV per atom, from ω-Ti (space group P6/mmm; LDA puts this form 24 meV per atom lower than hcp Ti) and α-rhombohedral B (space group R-3m).", "Magnetism: no moments. No lower state came from starting with parallel spins.", "Band gap (LDA): none, so it is a metal. The density of states at the Fermi level, averaged over about 0.1 eV, is 0.49 per eV per atom."]}, "run_times": {"this_calculation": ["LDA single point, 5 runs (8 atoms): from 4 s (108 k-points, spin-polarised) to 8 s (1,056 k-points) on 4 vCPUs (AMD EPYC), summing to 26 s.", "LDA relaxation (8 atoms, 432 k-points, 6 steps): 8 s on 4 vCPUs (AMD EPYC).", "LDA single point with band energies (8 atoms, 540 k-points, bands at 445 k-points): 7 s on 4 vCPUs (AMD EPYC).", "Together these used 2.7 vCPU-minutes."]}}